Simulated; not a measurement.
{"formula": "FeB", "space_group": "Cmcm", "property": "lattice thermal conductivity", "of": {"temperature_K": 600}, "method": {"name": "the phonons' Boltzmann equation with three-phonon, four-phonon and isotope scattering but none by electrons or spins, and wave-like tunnelling between branches, on forces from r²SCAN", "program": "The DFT code, phono3py 4.13 and FourPhonon 1.3, with our own scripts for the force constants", "known_error": "In our test on six metals, against the lattice's part in published calculations that have the electrons' scattering, three came within 15% and three were about 2 to 4 times too high, and four carbides and nitrides that we checked for their high values were 4 to 9 times too high."}, "notes": ["The conductivity is a mean over directions, for the perfect lattice as it is at 0 K, whether or not that survives to this temperature.", "The force constants were fitted to the forces in 126 randomly displaced supercells, without the long-range forces of Born charges, which need a gap.", "The forces are those of its ferromagnetic order at 0 K. Heat that the spins carry is left out, and so is their scattering of phonons.", "In r²SCAN the crystal has no gap, or one of under 0.1 eV. Heat that electrons carry, which is most of a good metal's, is left out, and so is their scattering of phonons. In our test, InAs, InSb and black phosphorus, whose calculated gaps are under 0.1 eV, came within 13% of their measured conductivities. Cu, TiC and θ-TaN came within 15% of the lattice's part in published calculations that have that scattering, but W was 4 times as high. Al was about 2 to 3.5 times as high as published even without it.", "The strongest bonds set the cubic forces' share, which says little of a loosely held atom.", "The carriers' medians are weighted by the heat that each mode carries, and that of the free path needn't be the product of the other two. These medians follow whichever modes still carry the heat, so more scattering can raise them.", "Branches are counted from the lowest at each wavevector.", "The phonons' mesh has 4,046 wavevectors, and a listed mode's share of the heat is that of all its equivalent wavevectors together. The modes nearest Γ also stand for the longer waves that the mesh misses, so their shares, and those of the lowest frequencies, depend on the mesh.", "Tunnelling between branches is in the conductivity, and is left out of the shares of the heat and of the medians. Tunnelling isn't calculated again for any figure in grains, with one isotope or without four-phonon scattering.", "The grains' walls are taken to scatter every phonon.", "The heat capacity and the diffusivity too are the vibrations' alone.", "The supercells' electrons are smeared by 0.2 eV, which weakens any anomaly that comes from the Fermi surface.", "Wavevectors q are in the reciprocal axes of the conventional cell.", "The remaining notes are on the crystal's structure and ground state.", "r²SCAN can give a metal moments that are too large, or that the real one lacks, and can choose the wrong order."], "caution": "Some of these results are doubtful; see the notes after them.", "structure": {"cell": {"a": 2.905, "b": 7.593, "c": 2.922}, "sites": [["Fe", "4c", 0, 0.1457, 0.25], ["B", "4c", 0, 0.4336, 0.25]], "relaxed_in": "r²SCAN", "starting_structure": "a calculated one from the Materials Project"}, "values": {"conductivity_W_per_m_K": 26, "conductivity_by_axis_W_per_m_K": {"a": 24, "b": 26, "c": 27}, "isotopically_pure_conductivity_W_per_m_K": 26, "conductivity_in_100_nm_grains_W_per_m_K": 17, "lattice_thermal_diffusivity_mm2_per_s": 5.5, "isochoric_heat_capacity_MJ_per_m3_K": 4.67, "heat_carriers": {"median_free_path_nm": 49, "median_speed_km_per_s": 4.3, "median_lifetime_ps": 11, "percent_of_heat_capacity_that_carries_half_the_heat": 1.8}, "frequency_below_which_heat_is_carried_cm-1": {"50%": 150, "90%": 217}, "percent_of_heat_by_frequency_cm-1": {"0 to 100": 18, "100 to 150": 32, "150 to 200": 34, "200 to 250": 11, "250 to 300": 3, "over 300": 2}, "percent_of_heat_by_branch": {"1": 32, "2": 26, "3": 34, "4": 2, "5": 2, "6": 1, "7 to 12": 2}, "modes_that_carry_the_most_heat": [{"branch": 3, "at": "q = (0, 0, 1/17)", "equivalent_wavevectors": 2, "frequency_cm-1": 57, "speed_km_per_s": 8.3, "lifetime_ps": 49, "percent_of_heat": 1.6}, {"branch": 3, "at": "q = (0, 1/7, 0)", "equivalent_wavevectors": 2, "frequency_cm-1": 52, "speed_km_per_s": 8.2, "lifetime_ps": 54, "percent_of_heat": 1.6}, {"branch": 3, "at": "q = (1/17, 0, 0)", "equivalent_wavevectors": 2, "frequency_cm-1": 50, "speed_km_per_s": 7.4, "lifetime_ps": 51, "percent_of_heat": 1.4}, {"branch": 3, "at": "q = (1/17, 2/7, 1/17)", "equivalent_wavevectors": 8, "frequency_cm-1": 131, "speed_km_per_s": 7.7, "lifetime_ps": 17, "percent_of_heat": 1.2}, {"branch": 3, "at": "q = (1/17, 1/7, 2/17)", "equivalent_wavevectors": 8, "frequency_cm-1": 134, "speed_km_per_s": 7.2, "lifetime_ps": 18, "percent_of_heat": 1.2}, {"branch": 3, "at": "q = (2/17, 1/7, 1/17)", "equivalent_wavevectors": 8, "frequency_cm-1": 131, "speed_km_per_s": 7.3, "lifetime_ps": 18, "percent_of_heat": 1.1}, {"branch": 3, "at": "q = (1/17, 1/7, 1/17)", "equivalent_wavevectors": 8, "frequency_cm-1": 97, "speed_km_per_s": 8.1, "lifetime_ps": 11, "percent_of_heat": 1.1}, {"branch": 3, "at": "q = (0, 1/7, 2/17)", "equivalent_wavevectors": 4, "frequency_cm-1": 122, "speed_km_per_s": 7.5, "lifetime_ps": 26, "percent_of_heat": 0.9}], "heat_capacity_weighted_anharmonic_linewidth_percent_of_frequency": 1.6, "cubic_forces_at_classical_thermal_displacements_percent_of_harmonic": 20, "four_phonon_percent_of_heat_carrying_phonons_scattering": 7, "tunnelling_percent_of_conductivity": 1}, "ground_state": {"method": "r²SCAN", "program": "dft", "energy_above_hull_meV_per_atom": 0, "magnetic_order": "ferromagnetic"}, "notes_on_the_results": {"notes": ["Its phonons live so long that scattering by electrons, which is left out, may well dominate. So the conductivity may be several times too high, and fall too fast with temperature.", "The conductivity would be 9% higher without four-phonon scattering, and 3% lower in the relaxation-time approximation.", "Our own correction for the longest sound waves, which phono3py's mesh samples poorly, gives 5% of the conductivity.", "A separate calculation of its harmonic spectrum, by frozen waves, found no imaginary mode at its own wavevectors."]}, "run_times": {"this_property": ["Drawing of randomly displaced supercells: 1 s on 4 vCPUs (AMD EPYC).", "r²SCAN single point, 132 runs (spin-polarised): from 23 s (16 atoms, 135 k-points) to 6.5 min (32 atoms, 210 k-points) on 16 vCPUs, summing to 2.5 h.", "phono3py and FourPhonon, phonon Boltzmann transport with three-phonon scattering and randomly sampled four-phonon processes, after a fit of force constants to given forces (4 atoms, 4,046 three-phonon q-points): 6.7 min on 16 vCPUs (Intel Xeon).", "Together these used 42 vCPU-hours."]}}